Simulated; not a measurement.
{"formula": "MgAl3Ge3", "space_group": "R-3", "property": "band gap", "method": {"name": "HSE06, without phonons or spin–orbit coupling", "program": "dft", "known_error": "In our tests HSE06 closed several narrow gaps, of up to 0.3 eV, and an optical one of 0.75 eV. A zero can also be false where the real crystal has a lower symmetry."}, "structure": {"cell": {"a": 7.051, "c": 20.337}, "sites": [["Mg", "6c", 0, 0, 0.1662], ["Al", "18f", -0.0032, 0.3305, 0.9575], ["Ge", "18f", 0.0029, 0.3343, 0.4208]], "relaxed_in": "r²SCAN", "starting_structure": "a calculated one from the Alexandria database"}, "values": {"band_gap_eV": 0.0}, "ground_state": {"method": "r²SCAN", "program": "dft", "energy_above_hull_meV_per_atom": 58, "band_gap_eV": 0.0, "magnetic_order": "none"}, "run_times": {"this_property": ["HSE06 single point with band energies (14 atoms, 4×4×4 k-mesh, bands at 5 k-points): 33 s on 16 vCPUs (AMD EPYC)."]}}